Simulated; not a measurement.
{"series": "The 180° wall on (100), in PbTiO₃, a bulk crystal with a and b held at SrTiO₃'s measured lattice constant (doi:10.1007/s002690000103) and c relaxed, as in an epitaxial film, with a defect at (0.5, 0.5, 0.5) of the non-polar parent's cell, in a supercell of 405 sites", "what_changes": "the defect", "about": "These values are gathered from the members' own records, and the series may have further members that aren't given here. A pair of members is compared in the methods that have both. The methods disagree on it if two put it in opposite orders, each by more than any stated margin, and it's otherwise too close to tell if one is within that margin. Signs are counted likewise. A percentage is null where the mean size is within the margin. Agreement between methods doesn't show that they're right.", "quantities": [{"quantity": "the defect's binding energy to the wall, in eV", "methods_and_checks": ["Plane-wave PAW DFT at 0 K in the DFT code. The structures are r²SCAN+rVV10's, and the other methods are single points on those. No measured binding energy was found. In cells of 1.5 to 2.25 times the area, those of 54 cases in wurtzites changed on average by 7% of their mean size (one more took another form), three in PbTiO₃ by 27% and nine in HfO₂ by 23%."], "members": [{"member": "Nb in place of Ti, with a charge of +1", "r²SCAN+rVV10": 0.034, "r²SCAN": 0.034, "PBEsol": 0.031, "LDA": 0.031, "HSE06": 0.037}, {"member": "Zr in place of Ti, neutral", "r²SCAN+rVV10": 0.082, "r²SCAN": 0.085, "PBEsol": 0.073, "LDA": 0.091, "HSE06": 0.104}], "agreement": {"margin": 0.02, "all methods": {"on_each_member's_sign": {"agree": 2, "disagree": 0}, "on_each_pair's_order": {"agree": 1, "disagree": 0}}, "r²SCAN against r²SCAN+rVV10": {"on_each_member's_sign": {"agree": 2, "disagree": 0}, "on_each_pair's_order": {"agree": 1, "disagree": 0}, "mean_difference": 0.0015, "mean_absolute_difference_as_percent_of_the_mean_size": 2.6, "mean_absolute_difference_in_changes_between_members_as_percent_of_their_mean_size": 6.3}, "PBEsol against r²SCAN+rVV10": {"on_each_member's_sign": {"agree": 2, "disagree": 0}, "on_each_pair's_order": {"agree": 1, "disagree": 0}, "mean_difference": -0.006, "mean_absolute_difference_as_percent_of_the_mean_size": 10.3, "mean_absolute_difference_in_changes_between_members_as_percent_of_their_mean_size": 12.5}, "LDA against r²SCAN+rVV10": {"on_each_member's_sign": {"agree": 2, "disagree": 0}, "on_each_pair's_order": {"agree": 1, "disagree": 0}, "mean_difference": 0.003, "mean_absolute_difference_as_percent_of_the_mean_size": 10.3, "mean_absolute_difference_in_changes_between_members_as_percent_of_their_mean_size": 25.0}, "HSE06 against r²SCAN+rVV10": {"on_each_member's_sign": {"agree": 2, "disagree": 0}, "on_each_pair's_order": {"agree": 1, "disagree": 0}, "mean_difference": 0.0125, "mean_absolute_difference_as_percent_of_the_mean_size": 21.6, "mean_absolute_difference_in_changes_between_members_as_percent_of_their_mean_size": 39.6}}}, {"quantity": "the barrier of the step through the defect, as the mean of its two directions, less the clean wall's, in eV", "methods_and_checks": ["Plane-wave PAW DFT at 0 K in the DFT code. The structures are r²SCAN+rVV10's, and the other methods are single points on those. These barriers are for a periodic cell, and none has been checked against a measurement. In AlN eight defects' effects on one changed by 100% of their mean size, on average, in a cell of twice the area. The wall was held flat, so that all the rows of atoms in one plane reverse together. A wall that moves row by row meets lower barriers."], "members": [{"member": "Nb in place of Ti, with a charge of +1", "r²SCAN+rVV10": -0.02, "r²SCAN": -0.023, "PBEsol": -0.037, "LDA": -0.059, "HSE06": -0.033}, {"member": "Zr in place of Ti, neutral", "r²SCAN+rVV10": -0.14, "r²SCAN": -0.145, "PBEsol": -0.139, "LDA": -0.16, "HSE06": -0.176}], "agreement": {"margin": 0.02, "all methods": {"on_each_member's_sign": {"agree": 1, "disagree": 0, "too_close_to_tell": 1}, "on_each_pair's_order": {"agree": 1, "disagree": 0}}, "r²SCAN against r²SCAN+rVV10": {"on_each_member's_sign": {"agree": 1, "disagree": 0, "too_close_to_tell": 1}, "on_each_pair's_order": {"agree": 1, "disagree": 0}, "mean_difference": -0.004, "mean_absolute_difference_as_percent_of_the_mean_size": 5.0, "mean_absolute_difference_in_changes_between_members_as_percent_of_their_mean_size": 1.7}, "PBEsol against r²SCAN+rVV10": {"on_each_member's_sign": {"agree": 1, "disagree": 0, "too_close_to_tell": 1}, "on_each_pair's_order": {"agree": 1, "disagree": 0}, "mean_difference": -0.008, "mean_absolute_difference_as_percent_of_the_mean_size": 11.2, "mean_absolute_difference_in_changes_between_members_as_percent_of_their_mean_size": 15.0}, "LDA against r²SCAN+rVV10": {"on_each_member's_sign": {"agree": 1, "disagree": 0, "too_close_to_tell": 1}, "on_each_pair's_order": {"agree": 1, "disagree": 0}, "mean_difference": -0.0295, "mean_absolute_difference_as_percent_of_the_mean_size": 36.9, "mean_absolute_difference_in_changes_between_members_as_percent_of_their_mean_size": 15.8}, "HSE06 against r²SCAN+rVV10": {"on_each_member's_sign": {"agree": 1, "disagree": 0, "too_close_to_tell": 1}, "on_each_pair's_order": {"agree": 1, "disagree": 0}, "mean_difference": -0.0245, "mean_absolute_difference_as_percent_of_the_mean_size": 30.6, "mean_absolute_difference_in_changes_between_members_as_percent_of_their_mean_size": 19.2}}}, {"quantity": "the highest climb to pass the defect, in the harder direction, less the clean wall's barrier, in eV", "methods_and_checks": ["Plane-wave PAW DFT at 0 K in the DFT code. The structures are r²SCAN+rVV10's, and the other methods are single points on those. These barriers are for a periodic cell, and none has been checked against a measurement. In AlN eight defects' effects on one changed by 100% of their mean size, on average, in a cell of twice the area. The wall was held flat, so that all the rows of atoms in one plane reverse together. A wall that moves row by row meets lower barriers."], "members": [{"member": "Nb in place of Ti, with a charge of +1", "r²SCAN+rVV10": 0.034, "r²SCAN": 0.034, "PBEsol": 0.031, "LDA": 0.032, "HSE06": 0.037}, {"member": "Zr in place of Ti, neutral", "r²SCAN+rVV10": 0.082, "r²SCAN": 0.085, "PBEsol": 0.073, "LDA": 0.091, "HSE06": 0.106}], "agreement": {"margin": 0.02, "all methods": {"on_each_member's_sign": {"agree": 2, "disagree": 0}, "on_each_pair's_order": {"agree": 1, "disagree": 0}}, "r²SCAN against r²SCAN+rVV10": {"on_each_member's_sign": {"agree": 2, "disagree": 0}, "on_each_pair's_order": {"agree": 1, "disagree": 0}, "mean_difference": 0.0015, "mean_absolute_difference_as_percent_of_the_mean_size": 2.6, "mean_absolute_difference_in_changes_between_members_as_percent_of_their_mean_size": 6.3}, "PBEsol against r²SCAN+rVV10": {"on_each_member's_sign": {"agree": 2, "disagree": 0}, "on_each_pair's_order": {"agree": 1, "disagree": 0}, "mean_difference": -0.006, "mean_absolute_difference_as_percent_of_the_mean_size": 10.3, "mean_absolute_difference_in_changes_between_members_as_percent_of_their_mean_size": 12.5}, "LDA against r²SCAN+rVV10": {"on_each_member's_sign": {"agree": 2, "disagree": 0}, "on_each_pair's_order": {"agree": 1, "disagree": 0}, "mean_difference": 0.0035, "mean_absolute_difference_as_percent_of_the_mean_size": 9.5, "mean_absolute_difference_in_changes_between_members_as_percent_of_their_mean_size": 22.9}, "HSE06 against r²SCAN+rVV10": {"on_each_member's_sign": {"agree": 2, "disagree": 0}, "on_each_pair's_order": {"agree": 1, "disagree": 0}, "mean_difference": 0.0135, "mean_absolute_difference_as_percent_of_the_mean_size": 23.3, "mean_absolute_difference_in_changes_between_members_as_percent_of_their_mean_size": 43.7}}}]}